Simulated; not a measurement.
{"series": "Metals through monolayer 1H-MoS₂ with two neighbouring empty S columns", "what_changes": "the metal", "about": "These values are gathered from the members' own records, and the series may have further members that aren't given here. A pair of members is compared in the methods that have both. The methods disagree on it if two put it in opposite orders, each by more than any stated margin, and it's otherwise too close to tell if one is within that margin. Signs are counted likewise. A percentage is null where the mean size is within the margin. Agreement between methods doesn't show that they're right.", "quantities": [{"quantity": "the barrier for one neutral atom to pass through, from where it lands on the upper face (0 where it falls into the opening; a low one can hide a deep trap, as it leaves out the energy to get away), in eV", "methods_and_checks": ["Plane-wave PAW DFT in our DFT code, on a neutral, free-standing sheet. r²SCAN+rVV10 (in TaS₂ and NbS₂, rev-vdW-DF2) relaxed the minima and paths, which the learned potential PET-MAD-S 1.6 proposed, and the other functionals are single points at its structures. The barriers are unchecked, as we found no measured one for a metal's passage through a known opening. Against related measurements, mostly on supported sheets or bulk crystals, r²SCAN+rVV10 missed two of our marks. Taking a top under the free atom's energy plus 0.3 eV as passable, it gave 4 of 5 reported outcomes (3 of them inferred with DFT's help), but not the only one that was blocked, Au at bilayer silica. For K on graphene it gave a binding 46% (0.46 eV) stronger, and a height just over 7% lower, than those on graphite, against marks of 25% and 7%. It met our marks on 6 bond lengths in graphene's holes (1.2% off on average; 4 are EXAFS fits of N-doped carbon powders) and on adatoms' sites and magnetism (5 of 6 right, but not Co's site). The search can miss a lower path or minimum. A second one, with other random starts and twice the effort, moved 5 of 58 random cases' barriers by over 0.1 eV: one down by 0.4 eV (53%), and four up by 8 to 14%. Another learned potential led DFT to a barrier over 0.1 eV lower in 2 of 27 (by 4 to 5%), and to such a deeper minimum in 1 of 28 (by 7% of its binding). Cells about twice as large moved 10 barriers by 0.05 eV on average (1.5% of their mean, but 45% of the smallest), and their binding energies by up to 7%, though the cases that depend most on the k-mesh weren't among them. In 4 cases VASP, on the same structures, differed by up to 0.02 eV in the barrier (at most 8%) and up to 0.13 eV in the binding energy (29% of that one)."], "members": [{"member": "Li", "r²SCAN+rVV10": 2.47, "HSE06+rVV10": 2.19, "rev-vdW-DF2": 2.52, "RPBE": 2.48}, {"member": "Na", "r²SCAN+rVV10": 3.82, "HSE06+rVV10": 3.53, "rev-vdW-DF2": 3.99, "RPBE": 4.11}, {"member": "Al", "note": "From above the atom can stop at a height of 2.8 Å, but a way that never rises more than 0.1 eV above that leads on to a minimum that is 0.46 eV lower, in r²SCAN+rVV10 on the coarser k-mesh. So that minimum is taken as the landing. In r²SCAN+rVV10 the opening holds the atom 1.7 eV more tightly than the perfect sheet does, so getting away costs more than passing.", "r²SCAN+rVV10": 1.24, "HSE06+rVV10": 1.11, "rev-vdW-DF2": 1.28, "RPBE": 1.35}, {"member": "K", "r²SCAN+rVV10": 5.15, "HSE06+rVV10": 4.79, "rev-vdW-DF2": 5.24, "RPBE": 5.68}, {"member": "Ca", "note": "In r²SCAN+rVV10 the cell's moment is 0 μB at the upper landing and 2 at the top, so the barrier assumes that the spin changes freely on the way.", "r²SCAN+rVV10": 3.87, "HSE06+rVV10": 3.52, "rev-vdW-DF2": 3.86, "RPBE": 4.13}, {"member": "Ti", "note": "In r²SCAN+rVV10 the opening holds the atom 3.0 eV more tightly than the perfect sheet does, so getting away costs more than passing.", "r²SCAN+rVV10": 1.87, "HSE06+rVV10": 1.9, "rev-vdW-DF2": 1.9, "RPBE": 1.89}, {"member": "V", "note": "A trap lies on the path, out of which the atom has to climb about 1.6 eV in r²SCAN+rVV10, more than the barrier from above. In r²SCAN+rVV10 the cell's moment is 1 μB at the upper landing and 3 at the top, so the barrier assumes that the spin changes freely on the way. In r²SCAN+rVV10 the opening holds the atom 2.2 eV more tightly than the perfect sheet does, so getting away costs more than passing.", "r²SCAN+rVV10": 1.38, "HSE06+rVV10": 1.21, "rev-vdW-DF2": 1.56, "RPBE": 1.63}, {"member": "Cr", "note": "In r²SCAN+rVV10 the cell's moment is 4 μB at the upper landing and 2 at the top, so the barrier assumes that the spin changes freely on the way.", "r²SCAN+rVV10": 1.97, "HSE06+rVV10": 2.43, "rev-vdW-DF2": 1.48, "RPBE": 1.8}, {"member": "Fe", "note": "In r²SCAN+rVV10 the cell's moment is 4 μB at the upper landing and 2 at the top, so the barrier assumes that the spin changes freely on the way. In r²SCAN+rVV10 the opening holds the atom 2.2 eV more tightly than the perfect sheet does, so getting away costs more than passing.", "r²SCAN+rVV10": 1.82, "HSE06+rVV10": 2.07, "rev-vdW-DF2": 1.5, "RPBE": 1.79}, {"member": "Ni", "r²SCAN+rVV10": 1.45, "HSE06+rVV10": 1.59, "rev-vdW-DF2": 1.56, "RPBE": 1.78}, {"member": "Cu", "note": "In r²SCAN+rVV10 the opening holds the atom 1.7 eV more tightly than the perfect sheet does, so getting away costs more than passing.", "r²SCAN+rVV10": 1.51, "HSE06+rVV10": 1.57, "rev-vdW-DF2": 1.72, "RPBE": 1.9}, {"member": "Zn", "r²SCAN+rVV10": 1.8, "HSE06+rVV10": 1.81, "rev-vdW-DF2": 1.86, "RPBE": 2.04}, {"member": "Ga", "note": "In r²SCAN+rVV10 the opening holds the atom 1.4 eV more tightly than the perfect sheet does, so getting away costs more than passing.", "r²SCAN+rVV10": 1.17, "HSE06+rVV10": 0.94, "rev-vdW-DF2": 1.56, "RPBE": 1.76}, {"member": "Sr", "note": "In r²SCAN+rVV10 the cell's moment is 0 μB at the upper landing and 2 at the top, so the barrier assumes that the spin changes freely on the way.", "r²SCAN+rVV10": 4.69, "HSE06+rVV10": 4.22, "rev-vdW-DF2": 4.8, "RPBE": 5.1}, {"member": "Y", "note": "In r²SCAN+rVV10 the opening holds the atom 3.6 eV more tightly than the perfect sheet does, so getting away costs more than passing.", "r²SCAN+rVV10": 3.18, "HSE06+rVV10": 2.75, "rev-vdW-DF2": 3.11, "RPBE": 3.43}, {"member": "Zr", "note": "A trap lies on the path, out of which the atom has to climb about 2.8 eV in r²SCAN+rVV10, more than the barrier from above. In r²SCAN+rVV10 the cell's moment is 0 μB at the upper landing and 2 at the top, so the barrier assumes that the spin changes freely on the way. In r²SCAN+rVV10 the opening holds the atom 3.8 eV more tightly than the perfect sheet does, so getting away costs more than passing.", "r²SCAN+rVV10": 2.39, "HSE06+rVV10": 2.17, "rev-vdW-DF2": 2.47, "RPBE": 2.61}, {"member": "Nb", "note": "A trap lies on the path, out of which the atom has to climb about 2.5 eV in r²SCAN+rVV10, more than the barrier from above. In r²SCAN+rVV10 the opening holds the atom 3.7 eV more tightly than the perfect sheet does, so getting away costs more than passing.", "r²SCAN+rVV10": 2.18, "HSE06+rVV10": 2.11, "rev-vdW-DF2": 2.13, "RPBE": 2.25}, {"member": "Mo", "note": "A trap lies on the path, out of which the atom has to climb about 1.7 eV in r²SCAN+rVV10, more than the barrier from above. In r²SCAN+rVV10 the opening holds the atom 3.7 eV more tightly than the perfect sheet does, so getting away costs more than passing.", "r²SCAN+rVV10": 1.46, "HSE06+rVV10": 1.31, "rev-vdW-DF2": 1.52, "RPBE": 1.59}, {"member": "Ru", "note": "In r²SCAN+rVV10 the cell's moment is 2 μB at the upper landing and 0 at the top, so the barrier assumes that the spin changes freely on the way. In r²SCAN+rVV10 the opening holds the atom 2.2 eV more tightly than the perfect sheet does, so getting away costs more than passing.", "r²SCAN+rVV10": 1.39, "HSE06+rVV10": 1.35, "rev-vdW-DF2": 1.23, "RPBE": 1.58}, {"member": "Rh", "note": "In r²SCAN+rVV10 the opening holds the atom 1.9 eV more tightly than the perfect sheet does, so getting away costs more than passing.", "r²SCAN+rVV10": 1.5, "HSE06+rVV10": 1.44, "rev-vdW-DF2": 1.48, "RPBE": 1.88}, {"member": "Pd", "r²SCAN+rVV10": 2.58, "HSE06+rVV10": 2.51, "rev-vdW-DF2": 2.52, "RPBE": 2.96}, {"member": "Ag", "r²SCAN+rVV10": 2.89, "HSE06+rVV10": 2.74, "rev-vdW-DF2": 3.02, "RPBE": 3.34}, {"member": "In", "r²SCAN+rVV10": 2.8, "HSE06+rVV10": 2.37, "rev-vdW-DF2": 3.11, "RPBE": 3.46}, {"member": "Sn", "r²SCAN+rVV10": 2.46, "HSE06+rVV10": 1.84, "rev-vdW-DF2": 2.6, "RPBE": 2.96}, {"member": "Sb", "note": "In r²SCAN+rVV10 the opening holds the atom 3.0 eV more tightly than the perfect sheet does, so getting away costs more than passing.", "r²SCAN+rVV10": 2.66, "HSE06+rVV10": 2.05, "rev-vdW-DF2": 2.8, "RPBE": 3.14}, {"member": "Cs", "r²SCAN+rVV10": 5.77, "HSE06+rVV10": 4.83, "rev-vdW-DF2": 5.8, "RPBE": 6.51}, {"member": "Hf", "note": "A trap lies on the path, out of which the atom has to climb about 2.7 eV in r²SCAN+rVV10, more than the barrier from above. In r²SCAN+rVV10 the opening holds the atom 4.2 eV more tightly than the perfect sheet does, so getting away costs more than passing.", "r²SCAN+rVV10": 2.24, "HSE06+rVV10": 2.08, "rev-vdW-DF2": 2.43, "RPBE": 2.54}, {"member": "Ta", "note": "In r²SCAN+rVV10 the opening holds the atom 4.5 eV more tightly than the perfect sheet does, so getting away costs more than passing.", "r²SCAN+rVV10": 1.68, "HSE06+rVV10": 1.56, "rev-vdW-DF2": 1.8, "RPBE": 1.75}, {"member": "W", "note": "In r²SCAN+rVV10 the opening holds the atom 4.6 eV more tightly than the perfect sheet does, so getting away costs more than passing.", "r²SCAN+rVV10": 1.74, "HSE06+rVV10": 1.67, "rev-vdW-DF2": 1.71, "RPBE": 1.87}, {"member": "Re", "note": "A trap lies on the path, out of which the atom has to climb about 1.9 eV in r²SCAN+rVV10, more than the barrier from above. In r²SCAN+rVV10 the opening holds the atom 4.2 eV more tightly than the perfect sheet does, so getting away costs more than passing.", "r²SCAN+rVV10": 1.55, "HSE06+rVV10": 1.51, "rev-vdW-DF2": 1.5, "RPBE": 1.75}, {"member": "Ir", "note": "A trap lies on the path, out of which the atom has to climb about 0.8 eV in r²SCAN+rVV10, more than the barrier from above. In r²SCAN+rVV10 the cell's moment is 3 μB at the upper landing and 1 at the top, so the barrier assumes that the spin changes freely on the way. In r²SCAN+rVV10 the opening holds the atom 2.7 eV more tightly than the perfect sheet does, so getting away costs more than passing.", "r²SCAN+rVV10": 0.61, "HSE06+rVV10": 0.51, "rev-vdW-DF2": 0.49, "RPBE": 0.8}, {"member": "Pt", "note": "In r²SCAN+rVV10 the opening holds the atom 2.5 eV more tightly than the perfect sheet does, so getting away costs more than passing.", "r²SCAN+rVV10": 1.45, "HSE06+rVV10": 1.41, "rev-vdW-DF2": 1.51, "RPBE": 1.87}, {"member": "Au", "note": "In r²SCAN+rVV10 the opening holds the atom 2.5 eV more tightly than the perfect sheet does, so getting away costs more than passing.", "r²SCAN+rVV10": 2.31, "HSE06+rVV10": 2.06, "rev-vdW-DF2": 2.35, "RPBE": 2.76}, {"member": "Pb", "r²SCAN+rVV10": 3.41, "HSE06+rVV10": 2.69, "rev-vdW-DF2": 3.48, "RPBE": 3.95}, {"member": "Bi", "r²SCAN+rVV10": 3.53, "HSE06+rVV10": 2.83, "rev-vdW-DF2": 3.64, "RPBE": 4.05}], "agreement": {"margin": 0.1, "all methods": {"on_each_member's_sign": {"agree": 35, "disagree": 0}, "on_each_pair's_order": {"agree": 461, "disagree": 38, "too_close_to_tell": 96}}, "HSE06+rVV10 against r²SCAN+rVV10": {"on_each_member's_sign": {"agree": 35, "disagree": 0}, "on_each_pair's_order": {"agree": 513, "disagree": 14, "too_close_to_tell": 68}, "mean_difference": -0.209, "mean_absolute_difference_as_percent_of_the_mean_size": 11.0, "mean_absolute_difference_in_changes_between_members_as_percent_of_their_mean_size": 24.7}, "rev-vdW-DF2 against r²SCAN+rVV10": {"on_each_member's_sign": {"agree": 35, "disagree": 0}, "on_each_pair's_order": {"agree": 513, "disagree": 7, "too_close_to_tell": 75}, "mean_difference": 0.044, "mean_absolute_difference_as_percent_of_the_mean_size": 5.1, "mean_absolute_difference_in_changes_between_members_as_percent_of_their_mean_size": 13.1}, "RPBE against r²SCAN+rVV10": {"on_each_member's_sign": {"agree": 35, "disagree": 0}, "on_each_pair's_order": {"agree": 511, "disagree": 9, "too_close_to_tell": 75}, "mean_difference": 0.3, "mean_absolute_difference_as_percent_of_the_mean_size": 13.0, "mean_absolute_difference_in_changes_between_members_as_percent_of_their_mean_size": 18.9}}}, {"quantity": "the atom's binding energy in the deepest minimum that was found at the opening with the sheet's atoms in their places, from the free atom (positive where it binds), in eV", "methods_and_checks": ["Plane-wave PAW DFT in our DFT code, on a neutral, free-standing sheet. r²SCAN+rVV10 (in TaS₂ and NbS₂, rev-vdW-DF2) relaxed the minima and paths, which the learned potential PET-MAD-S 1.6 proposed, and the other functionals are single points at its structures. The barriers are unchecked, as we found no measured one for a metal's passage through a known opening. Against related measurements, mostly on supported sheets or bulk crystals, r²SCAN+rVV10 missed two of our marks. Taking a top under the free atom's energy plus 0.3 eV as passable, it gave 4 of 5 reported outcomes (3 of them inferred with DFT's help), but not the only one that was blocked, Au at bilayer silica. For K on graphene it gave a binding 46% (0.46 eV) stronger, and a height just over 7% lower, than those on graphite, against marks of 25% and 7%. It met our marks on 6 bond lengths in graphene's holes (1.2% off on average; 4 are EXAFS fits of N-doped carbon powders) and on adatoms' sites and magnetism (5 of 6 right, but not Co's site). The search can miss a lower path or minimum. A second one, with other random starts and twice the effort, moved 5 of 58 random cases' barriers by over 0.1 eV: one down by 0.4 eV (53%), and four up by 8 to 14%. Another learned potential led DFT to a barrier over 0.1 eV lower in 2 of 27 (by 4 to 5%), and to such a deeper minimum in 1 of 28 (by 7% of its binding). Cells about twice as large moved 10 barriers by 0.05 eV on average (1.5% of their mean, but 45% of the smallest), and their binding energies by up to 7%, though the cases that depend most on the k-mesh weren't among them. In 4 cases VASP, on the same structures, differed by up to 0.02 eV in the barrier (at most 8%) and up to 0.13 eV in the binding energy (29% of that one)."], "members": [{"member": "Li", "r²SCAN+rVV10": 3.01, "HSE06+rVV10": 3.19, "rev-vdW-DF2": 2.79, "RPBE": 2.54}, {"member": "Na", "note": "In r²SCAN+rVV10 a minimum with an atom of the sheet out of its place lies 0.16 eV deeper.", "r²SCAN+rVV10": 2.79, "HSE06+rVV10": 2.92, "rev-vdW-DF2": 2.44, "RPBE": 2.2}, {"member": "Al", "r²SCAN+rVV10": 3.3, "HSE06+rVV10": 3.71, "rev-vdW-DF2": 2.93, "RPBE": 2.39}, {"member": "K", "r²SCAN+rVV10": 3.28, "HSE06+rVV10": 3.39, "rev-vdW-DF2": 2.9, "RPBE": 2.54}, {"member": "Ca", "note": "In r²SCAN+rVV10 a minimum with an atom of the sheet out of its place lies 0.28 eV deeper.", "r²SCAN+rVV10": 4.52, "HSE06+rVV10": 4.41, "rev-vdW-DF2": 3.85, "RPBE": 3.33}, {"member": "Ti", "r²SCAN+rVV10": 5.43, "HSE06+rVV10": 5.45, "rev-vdW-DF2": 5.82, "RPBE": 5.04}, {"member": "V", "note": "In its deepest minimum the guest has taken the site of one S, which it has pushed 1.6 Å away. That minimum still counts, as that atom keeps at least half of its bonds.", "r²SCAN+rVV10": 4.68, "HSE06+rVV10": 4.23, "rev-vdW-DF2": 5.1, "RPBE": 4.36}, {"member": "Cr", "r²SCAN+rVV10": 3.07, "HSE06+rVV10": 3.19, "rev-vdW-DF2": 3.05, "RPBE": 2.46}, {"member": "Fe", "r²SCAN+rVV10": 4.25, "HSE06+rVV10": 3.84, "rev-vdW-DF2": 4.14, "RPBE": 3.43}, {"member": "Ni", "r²SCAN+rVV10": 4.12, "HSE06+rVV10": 3.48, "rev-vdW-DF2": 4.32, "RPBE": 3.52}, {"member": "Cu", "note": "In r²SCAN+rVV10 a minimum with an atom of the sheet out of its place lies 0.23 eV deeper.", "r²SCAN+rVV10": 3.52, "HSE06+rVV10": 3.35, "rev-vdW-DF2": 3.06, "RPBE": 2.45}, {"member": "Zn", "r²SCAN+rVV10": 1.4, "HSE06+rVV10": 1.64, "rev-vdW-DF2": 0.85, "RPBE": 0.3}, {"member": "Ga", "r²SCAN+rVV10": 2.79, "HSE06+rVV10": 3.07, "rev-vdW-DF2": 2.65, "RPBE": 2.1}, {"member": "Sr", "note": "In r²SCAN+rVV10 a minimum with an atom of the sheet out of its place lies 0.36 eV deeper.", "r²SCAN+rVV10": 4.63, "HSE06+rVV10": 4.6, "rev-vdW-DF2": 3.89, "RPBE": 3.33}, {"member": "Y", "note": "In r²SCAN+rVV10 a minimum with an atom of the sheet out of its place lies 0.37 eV deeper. In its deepest minimum the guest has opened a bond of the sheet, and pushed one S 1.7 Å from its site. That minimum still counts, as each atom keeps at least half of its bonds.", "r²SCAN+rVV10": 6.25, "HSE06+rVV10": 6.56, "rev-vdW-DF2": 5.86, "RPBE": 5.15}, {"member": "Zr", "note": "In r²SCAN+rVV10 a minimum with an atom of the sheet out of its place lies 0.54 eV deeper.", "r²SCAN+rVV10": 6.79, "HSE06+rVV10": 7.41, "rev-vdW-DF2": 7.02, "RPBE": 6.07}, {"member": "Nb", "note": "In r²SCAN+rVV10 a minimum with an atom of the sheet out of its place lies 0.34 eV deeper.", "r²SCAN+rVV10": 6.34, "HSE06+rVV10": 6.65, "rev-vdW-DF2": 6.75, "RPBE": 5.71}, {"member": "Mo", "r²SCAN+rVV10": 4.87, "HSE06+rVV10": 5.04, "rev-vdW-DF2": 5.58, "RPBE": 4.43}, {"member": "Ru", "r²SCAN+rVV10": 5.06, "HSE06+rVV10": 4.89, "rev-vdW-DF2": 5.32, "RPBE": 4.22}, {"member": "Rh", "r²SCAN+rVV10": 4.88, "HSE06+rVV10": 4.64, "rev-vdW-DF2": 5.17, "RPBE": 4.11}, {"member": "Pd", "r²SCAN+rVV10": 4.39, "HSE06+rVV10": 4.0, "rev-vdW-DF2": 4.05, "RPBE": 3.13}, {"member": "Ag", "note": "In r²SCAN+rVV10 a minimum with an atom of the sheet out of its place lies 0.23 eV deeper.", "r²SCAN+rVV10": 2.89, "HSE06+rVV10": 2.99, "rev-vdW-DF2": 2.49, "RPBE": 1.73}, {"member": "In", "r²SCAN+rVV10": 2.86, "HSE06+rVV10": 3.14, "rev-vdW-DF2": 2.68, "RPBE": 2.06}, {"member": "Sn", "note": "In r²SCAN+rVV10 a minimum with an atom of the sheet out of its place lies 0.37 eV deeper.", "r²SCAN+rVV10": 3.6, "HSE06+rVV10": 3.99, "rev-vdW-DF2": 3.54, "RPBE": 2.71}, {"member": "Sb", "r²SCAN+rVV10": 3.29, "HSE06+rVV10": 3.84, "rev-vdW-DF2": 3.39, "RPBE": 2.42}, {"member": "Cs", "r²SCAN+rVV10": 3.56, "HSE06+rVV10": 3.7, "rev-vdW-DF2": 3.17, "RPBE": 2.69}, {"member": "Hf", "note": "In r²SCAN+rVV10 a minimum with an atom of the sheet out of its place lies 0.51 eV deeper.", "r²SCAN+rVV10": 7.02, "HSE06+rVV10": 7.42, "rev-vdW-DF2": 6.76, "RPBE": 5.88}, {"member": "Ta", "note": "In r²SCAN+rVV10 a minimum with an atom of the sheet out of its place lies 0.13 eV deeper. In its deepest minimum the guest has taken the site of one Mo, which it has pushed 2.2 Å away. That minimum still counts, as that atom keeps at least half of its bonds.", "r²SCAN+rVV10": 7.59, "HSE06+rVV10": 8.02, "rev-vdW-DF2": 7.3, "RPBE": 6.44}, {"member": "W", "note": "In its deepest minimum the guest has taken the site of one Mo, which it has pushed 2.2 Å away. That minimum still counts, as that atom keeps at least half of its bonds.", "r²SCAN+rVV10": 6.55, "HSE06+rVV10": 6.85, "rev-vdW-DF2": 6.93, "RPBE": 5.79}, {"member": "Re", "note": "In its deepest minimum the guest has taken the site of one Mo, which it has pushed 1.8 Å away. That minimum still counts, as that atom keeps at least half of its bonds.", "r²SCAN+rVV10": 5.91, "HSE06+rVV10": 5.89, "rev-vdW-DF2": 6.01, "RPBE": 4.88}, {"member": "Ir", "r²SCAN+rVV10": 5.92, "HSE06+rVV10": 6.02, "rev-vdW-DF2": 5.97, "RPBE": 4.59}, {"member": "Pt", "r²SCAN+rVV10": 5.64, "HSE06+rVV10": 5.51, "rev-vdW-DF2": 5.55, "RPBE": 4.46}, {"member": "Au", "r²SCAN+rVV10": 3.56, "HSE06+rVV10": 3.63, "rev-vdW-DF2": 3.17, "RPBE": 2.22}, {"member": "Pb", "r²SCAN+rVV10": 3.51, "HSE06+rVV10": 3.91, "rev-vdW-DF2": 3.47, "RPBE": 2.61}, {"member": "Bi", "r²SCAN+rVV10": 2.97, "HSE06+rVV10": 3.58, "rev-vdW-DF2": 3.16, "RPBE": 2.15}], "agreement": {"margin": 0.1, "all methods": {"on_each_member's_sign": {"agree": 35, "disagree": 0}, "on_each_pair's_order": {"agree": 494, "disagree": 50, "too_close_to_tell": 51}}, "HSE06+rVV10 against r²SCAN+rVV10": {"on_each_member's_sign": {"agree": 35, "disagree": 0}, "on_each_pair's_order": {"agree": 537, "disagree": 15, "too_close_to_tell": 43}, "mean_difference": 0.112, "mean_absolute_difference_as_percent_of_the_mean_size": 6.1, "mean_absolute_difference_in_changes_between_members_as_percent_of_their_mean_size": 20.5}, "rev-vdW-DF2 against r²SCAN+rVV10": {"on_each_member's_sign": {"agree": 35, "disagree": 0}, "on_each_pair's_order": {"agree": 535, "disagree": 21, "too_close_to_tell": 39}, "mean_difference": -0.0889, "mean_absolute_difference_as_percent_of_the_mean_size": 6.9, "mean_absolute_difference_in_changes_between_members_as_percent_of_their_mean_size": 23.6}, "RPBE against r²SCAN+rVV10": {"on_each_member's_sign": {"agree": 35, "disagree": 0}, "on_each_pair's_order": {"agree": 525, "disagree": 18, "too_close_to_tell": 52}, "mean_difference": -0.88, "mean_absolute_difference_as_percent_of_the_mean_size": 20.0, "mean_absolute_difference_in_changes_between_members_as_percent_of_their_mean_size": 19.0}}}]}